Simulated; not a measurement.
{"formula": "PbYPuO6", "space_group": "P-31c", "property": "Bader charges", "method": {"name": "r²SCAN+U (U = 1 eV on Pu), with Bader's analysis of the density", "program": "our DFT code", "known_error": "In our tests on over 100 crystals, our DFT code's and VASP's mean charges of an element differed by 0.01 e in the median, and by about 0.3 e at most, in perchlorates, where our DFT code's match a calculation with all the electrons."}, "notes": ["A Bader charge is not an oxidation state: in a salt it's usually smaller, and in an alloy it also counts how the atoms share the space.", "Our own script averages the atoms' charges, and gives any maximum of the density on a bond between two like atoms of a non-metal or metalloid to those atoms.", "The values leave out spin–orbit coupling.", "The remaining notes are on the crystal's structure and ground state.", "With spin–orbit coupling a gap in r²SCAN+U is usually too narrow, so it needn't be nearer the real one than the gap without.", "r²SCAN+U can choose the wrong magnetic order, or give one to a crystal that really has none."], "caution": "The crystal's structure or ground state is in some doubt; see the notes after the results.", "structure": {"cell": {"a": 5.793, "c": 9.945}, "sites": [["Pb", "2b", 0, 0, 0], ["Y", "2c", "1/3", "2/3", 0.25], ["Pu", "2d", "2/3", "1/3", 0.25], ["O", "12i", 0.0335, 0.3836, 0.6416]], "relaxed_in": "r²SCAN+U (U = 1 eV on Pu)", "starting_structure": "a calculated one from the Alexandria database"}, "values": {"mean_charges_e": {"Pb": 1.53, "Y": 2.24, "Pu": 2.73, "O": -1.08}, "mean_basin_volumes_Å3": {"Pb": 22.4, "Y": 13.1, "Pu": 13.2, "O": 16.0}}, "ground_state": {"method": "r²SCAN+U", "program": "our DFT code", "energy_above_hull_meV_per_atom": 199, "magnetic_order": "antiferromagnetic"}, "notes_on_the_results": {"notes": ["The remaining notes are on the crystal's structure and ground state.", "The ground state's moments on plutonium are the spins alone, without the orbital moments that spin–orbit coupling brings. The real moments on plutonium, and their order, may be quite different, or they may vanish.", "The ground state's band edges weren't searched for again with spin–orbit coupling, so its gap with that may be too wide."]}, "run_times": {"this_property": ["Our DFT code, r²SCAN+U single point with Bader charges (36 atoms, 96 k-points, spin-polarised): 4.0 min on 16 vCPUs (Intel Xeon)."]}}